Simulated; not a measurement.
{"material": "Pt₃Sn on 4H-SiC(000-1)", "family": "contacts to silicon carbide", "design": {"semiconductor": "4H-SiC", "face": "(000-1)", "contact": "Pt3Sn"}, "name": "Pt₃Sn on 4H-SiC(000-1)", "semiconductor": "4H-SiC", "semiconductor_face": "(000-1)", "contact": "Pt3Sn", "contact_structure": "relaxed from COD 1523555", "contact_space_group": "Pm-3m", "spin": "none, so any magnetic order is left out", "terminating_element": null, "segregated_element": null, "method": "Periodic cells of alternating semiconductor and contact, each with two interfaces and its own orientation of the contact, which takes the strain. The learned potential PET-MAD chose each cell's endings and arrangement. Our DFT code then relaxed all but the semiconductor's middle in r²SCAN (PAW, 480 eV). A barrier joins r²SCAN's Fermi level to the bulk's HSE06 band edges through the electrostatic potential in that middle, with spin–orbit coupling in the valence edge. It is the named face's, and the interface energy is the mean of that face's and the opposite one's. The interface energy is against the bulk semiconductor and the strained contact, whose strain energy is the learned potential's, at the chemical potentials given, which are in the middle of any range that is left free, and against the pure element for any added atoms. That with no reservoir has each cell at the potentials that favour it least, of those that the two crystals allow. A relaxation has settled once its forces are under 0.12 eV/Å and the next step promises under 0.03 eV, or once they are under 0.35 eV/Å and two steps have gained under 0.03 eV.", "check_against_measurements": {"summary": "This method failed its comparison with measurements on such contacts. Against 8 published barriers of cleanly laid or reacted contacts on bare 6H-SiC, it was 0.39 eV off (root mean square), and 0.18 eV too high on average. Seven more, on oxygen-covered 3C-SiC, were 0.71 eV too low. Over all 15, the difference between two contacts was 0.51 eV off, which is worse than the 0.41 eV of predicting none, and had the right sign in only 12 of 23 pairs that differ by 0.2 eV or more. Most compounds, and interface energies, are unchecked. The calculated gaps are 0.11 to 0.14 eV under the measured ones in Hara's thesis (Kyoto University). So these values are this method's, and aren't known to be a real contact's.", "properties": {}}, "notes": ["on this polar face the barrier is rough, as the potential's slope in the semiconductor's middle is followed in a straight line to the face", "every interface is clean and at 0 K; the search lets the outer 3 to 4 Å of each crystal mix, which for a reactive metal can take up most or all of the contact, as that may be only 11 Å thick", "the search is short and can miss the lowest arrangement, and the barriers have no image lowering or band bending", "the k-mesh is shifted to leave out the zone's centre, so states at a band's very edge aren't sampled; a negative barrier means that the Fermi level lies in the band, and its size is rough", "VASP supplied the band edges' small steps from the k-mesh to the true extrema, and the spin–orbit shift", "the search could add or remove outer atoms, so the element that meets the contact needn't be the one that usually ends this face"], "caution": "Some of these results are doubtful; see the notes after them.", "electron_barrier_eV": 0.92, "hole_barrier_eV": 2.22, "hse06_band_gap_eV": 3.14, "interface_energy_J_per_m2": -0.05, "interface_energy_with_no_reservoir_J_per_m2": 0.68, "values_are": "means over the cells", "cells_without_a_result": 0, "barrier_standard_error_eV": 0.16, "barrier_standard_error_is": "from the 0.27 eV by which such a contact's cells usually scatter", "chemical_potentials_against_the_elements_eV": {"Si": -0.36, "C": -0.36, "Pt": -0.28, "Sn": -0.85}, "cells": [{"contact_face": "(100)", "contact_strains_percent": [-2.8, -6.4], "area_angstrom2": 73.7, "formula": "C72Pt52Si83Sn15", "electron_barrier_eV": 1.03, "hole_barrier_eV": 2.11, "interface_energy_J_per_m2": 0.2, "rough_electron_barrier_at_the_opposite_face_eV": 1.92, "k_mesh": [6, 2, 1], "largest_force_eV_per_angstrom": 0.054, "relaxation_settled": true, "thickest_mixed_layer_angstrom": 0.4, "contact_atoms": 67, "contact_atoms_over_3.6_angstrom_from_the_semiconductors": 45, "structure_from_the_learned_potential": {"lattice_angstrom": [[4.614, 2.664, 0.0], [-9.227, 10.655, 0.0], [-4.477, 4.306, 37.314]], "species": ["Sn", "Sn", "Sn", "Sn", "Sn", "Pt", "Pt", "Pt", "Pt", "Pt", "Si", "Si", "Pt", "Pt", "Pt", "Pt", "Pt", "Pt", "Pt", "Pt", "Pt", "Si", "Si", "Si", "Si", "Si", "Si", "Si", "Si", "Si", "C", "C", "C", "C", "C", "C", "C", "C", "C", "Si", "Si", "Si", "Si", "Si", "Si", "Si", "Si", "Si", "C", "C", "C", "C", "C", "C", "C", "C", "C", "Si", "Si", "Si", "Si", "Si", "Si", "Si", "Si", "Si", "C", "C", "C", "C", "C", "C", "C", "C", "C", "Si", "Si", "Si", "Si", "Si", "Si", "Si", "Si", "Si", "C", "C", "C", "C", "C", "C", "C", "C", "C", "Si", "Si", "Si", "Si", "Si", "Si", "Si", "Si", "Si", "C", "C", "C", "C", "C", "C", "C", "C", "C", "Si", "Si", "Si", "Si", "Si", "Si", "Si", "Si", "Si", "C", "C", "C", "C", "C", "C", "C", "C", "C", "Si", "Si", "Si", "Si", "Si", "Si", "Si", "Si", "Si", "C", "C", "C", "C", "C", "C", "C", "C", "C", "Si", "Si", "Si", "Si", "Si", "Si", "Si", "Si", "Si", "C", "C", "C", "C", "C", "C", "C", "C", "C", "Si", "Si", "Si", "Si", "Si", "Si", "Si", "Si", "Si", "Pt", "Pt", "Pt", "Pt", "Pt", "Pt", "Pt", "Pt", "Pt", "Pt", "Pt", "Pt", "Pt", "Sn", "Sn", "Sn", "Sn", "Sn", "Pt", "Pt", "Pt", "Pt", "Pt", "Pt", "Pt", "Pt", "Pt", "Pt", "Pt", "Sn", "Pt", "Sn", "Pt", "Sn", "Pt", "Sn", "Pt", "Sn", "Pt", "Pt", "Pt", "Pt", "Pt", "Pt", "Pt", "Pt", "Pt", "Pt"], "cartesian_positions_angstrom": [[-1.312, 5.323, -15.393], [2.422, 4.18, -15.399], [-4.06, 10.078, -14.928], [-5.245, 6.275, -14.95], [-7.957, 10.975, -14.951], [-6.328, 8.795, -15.31], [0.988, 6.73, -15.33], [0.164, 2.821, -15.33], [-5.682, 12.279, -15.327], [-2.966, 7.566, -15.307], [0.144, 3.741, -13.124], [-2.848, 3.596, -13.123], [-6.052, 10.537, -12.794], [-4.678, 8.143, -12.795], [-2.795, 10.832, -12.697], [-1.926, 8.232, -12.688], [-4.615, 12.879, -12.694], [1.841, 2.277, -12.728], [-3.259, 5.8, -12.727], [-1.276, 2.003, -12.704], [-0.449, 5.9, -12.703], [-6.144, 10.638, -10.443], [-4.627, 8.01, -10.443], [-3.079, 10.656, -10.388], [1.584, 2.632, -10.432], [-3.082, 5.387, -10.431], [-9.206, 10.627, -10.397], [-1.552, 8.027, -10.394], [-1.514, 2.613, -10.414], [-0.034, 5.377, -10.414], [-3.059, 3.566, -9.83], [0.019, 3.564, -9.83], [-6.152, 8.881, -9.748], [-3.098, 8.885, -9.743], [-4.622, 11.524, -9.742], [-7.679, 11.528, -9.76], [-4.623, 6.236, -9.758], [3.091, 3.529, -9.736], [-1.551, 6.243, -9.735], [-3.07, 3.56, -7.909], [0.007, 3.558, -7.91], [-6.153, 8.881, -7.868], [-3.086, 8.883, -7.862], [-4.618, 11.537, -7.862], [-7.684, 11.538, -7.874], [-4.618, 6.227, -7.873], [3.082, 3.548, -7.864], [-1.541, 6.227, -7.863], [-1.533, 4.439, -7.269], [1.538, 4.449, -7.27], [0.006, 1.786, -7.261], [0.008, 7.108, -7.26], [-7.694, 9.766, -7.242], [-1.544, 9.768, -7.241], [-4.62, 9.767, -7.231], [-6.153, 12.429, -7.239], [-3.08, 7.107, -7.238], [0.002, 1.781, -5.361], [-7.691, 9.769, -5.353], [-6.152, 12.431, -5.351], [-6.153, 7.105, -5.353], [-4.616, 9.767, -5.347], [0.004, 7.105, -5.361], [-3.078, 7.106, -5.35], [1.537, 4.445, -5.365], [-1.534, 4.439, -5.365], [1.536, 0.891, -4.718], [-6.155, 8.88, -4.714], [-4.614, 11.544, -4.714], [-4.615, 6.214, -4.718], [-3.076, 8.881, -4.714], [-3.072, 3.554, -4.724], [-1.536, 6.215, -4.724], [3.075, 3.556, -4.724], [0.002, 3.555, -4.724], [1.538, 0.888, -2.832], [-6.152, 8.879, -2.832], [-4.614, 11.543, -2.832], [-4.614, 6.215, -2.832], [-3.076, 8.879, -2.832], [-3.076, 3.552, -2.832], [-1.538, 6.215, -2.832], [3.076, 3.552, -2.832], [0.0, 3.552, -2.832], [-6.152, 10.655, -2.209], [-4.614, 7.991, -2.209], [-3.076, 10.655, -2.209], [-3.076, 5.327, -2.209], [-1.538, 7.991, -2.209], [-1.538, 2.664, -2.209], [0.0, 5.327, -2.209], [0.0, 0.0, -2.209], [1.538, 2.664, -2.209], [-6.152, 10.655, -0.315], [-4.614, 7.991, -0.315], [-3.076, 10.655, -0.315], [-3.076, 5.327, -0.315], [-1.538, 7.991, -0.315], [-1.538, 2.664, -0.315], [0.0, 5.327, -0.315], [0.0, 0.0, -0.315], [1.538, 2.664, -0.315], [1.538, 0.888, 0.315], [-6.152, 8.879, 0.315], [-4.614, 11.543, 0.315], [-4.614, 6.215, 0.315], [-3.076, 8.879, 0.315], [-3.076, 3.552, 0.315], [-1.538, 6.215, 0.315], [3.076, 3.552, 0.315], [0.0, 3.552, 0.315], [1.538, 0.888, 2.203], [-6.152, 8.879, 2.203], [-4.614, 11.543, 2.203], [-4.614, 6.215, 2.203], [-3.076, 8.879, 2.203], [-3.076, 3.552, 2.203], [-1.538, 6.215, 2.203], [3.076, 3.552, 2.203], [0.0, 3.552, 2.203], [0.0, 1.776, 2.826], [-7.69, 9.767, 2.826], [-6.152, 12.431, 2.826], [-6.152, 7.103, 2.826], [-4.614, 9.767, 2.826], [0.0, 7.103, 2.826], [-3.076, 7.103, 2.826], [1.538, 4.44, 2.826], [-1.538, 4.44, 2.826], [0.003, 1.77, 4.713], [-7.686, 9.766, 4.718], [-6.154, 12.43, 4.716], [-6.155, 7.105, 4.718], [-4.613, 9.762, 4.719], [-0.002, 7.099, 4.715], [-3.073, 7.108, 4.717], [1.542, 4.442, 4.712], [-1.544, 4.443, 4.713], [1.54, 0.883, 5.371], [-6.152, 8.878, 5.373], [-4.614, 11.54, 5.339], [-4.613, 6.213, 5.332], [-3.076, 8.88, 5.376], [-3.078, 3.552, 5.366], [-1.541, 6.216, 5.371], [3.078, 3.55, 5.361], [-0.001, 3.553, 5.318], [-0.005, 3.554, 7.175], [-4.612, 6.211, 7.197], [-4.613, 11.54, 7.208], [-7.686, 11.535, 7.262], [3.078, 3.548, 7.248], [-6.149, 8.873, 7.267], [-1.542, 6.218, 7.263], [1.536, 6.213, 7.256], [-3.077, 8.881, 7.271], [1.525, 2.669, 7.837], [-1.529, 2.665, 7.842], [-4.612, 7.972, 7.87], [-9.228, 10.644, 7.877], [-1.529, 7.999, 7.874], [-3.083, 10.663, 7.884], [-0.006, 5.318, 7.861], [-6.138, 10.65, 7.888], [-3.083, 5.325, 7.878], [1.22, 2.836, 9.676], [-1.226, 2.837, 9.686], [-4.605, 7.622, 9.724], [-4.617, 12.997, 9.737], [-1.249, 8.185, 9.729], [-5.842, 10.79, 9.75], [-0.031, 4.963, 9.71], [-3.376, 10.855, 9.744], [-3.363, 5.501, 9.736], [2.743, 1.939, 11.126], [1.82, 4.614, 11.138], [-0.008, 6.747, 11.174], [-1.838, 9.964, 11.236], [-4.565, 9.378, 11.214], [-0.027, 1.465, 11.23], [-2.742, 7.252, 11.223], [-7.394, 9.955, 11.272], [-1.844, 4.576, 11.256], [-4.539, 7.19, 13.421], [-3.484, 10.83, 13.488], [-1.544, 2.489, 13.541], [1.774, 1.296, 13.616], [4.206, 2.49, 13.511], [0.641, 3.846, 13.482], [-2.098, 8.359, 13.631], [-5.879, 9.624, 13.649], [-3.091, 4.823, 13.653], [-2.605, 6.617, 15.623], [-1.26, 4.237, 15.714], [1.024, 5.568, 15.499], [2.417, 3.192, 15.562], [-5.401, 11.43, 15.633], [-3.978, 9.016, 15.641], [-6.295, 7.702, 15.673], [-0.309, 7.962, 15.627], [0.103, 1.847, 15.776], [-7.721, 10.093, 15.722], [-0.638, 6.123, 17.766], [-3.006, 4.794, 17.754], [-1.874, 2.252, 17.85], [0.488, 3.631, 17.803], [-3.572, 10.854, 17.784], [-5.878, 9.568, 17.785], [-4.464, 7.185, 17.792], [-2.126, 8.483, 17.786], [2.086, 1.41, 17.797], [4.362, 2.683, 17.791], [-2.58, 6.627, 19.793], [-1.268, 4.208, 19.808], [1.052, 5.519, 20.088], [2.416, 3.163, 20.124], [-5.392, 11.5, 19.964], [-3.975, 9.057, 19.92], [-6.269, 7.696, 19.904], [-0.234, 7.914, 19.946], [0.12, 1.82, 19.839], [-7.679, 10.114, 19.798]]}, "structure_relaxed_in_r2scan": {"lattice_angstrom": [[4.614, 2.664, 0.0], [-9.227, 10.655, 0.0], [-4.432, 4.331, 37.405]], "species": ["Sn", "Sn", "Sn", "Sn", "Sn", "Pt", "Pt", "Pt", "Pt", "Pt", "Si", "Si", "Pt", "Pt", "Pt", "Pt", "Pt", "Pt", "Pt", "Pt", "Pt", "Si", "Si", "Si", "Si", "Si", "Si", "Si", "Si", "Si", "C", "C", "C", "C", "C", "C", "C", "C", "C", "Si", "Si", "Si", "Si", "Si", "Si", "Si", "Si", "Si", "C", "C", "C", "C", "C", "C", "C", "C", "C", "Si", "Si", "Si", "Si", "Si", "Si", "Si", "Si", "Si", "C", "C", "C", "C", "C", "C", "C", "C", "C", "Si", "Si", "Si", "Si", "Si", "Si", "Si", "Si", "Si", "C", "C", "C", "C", "C", "C", "C", "C", "C", "Si", "Si", "Si", "Si", "Si", "Si", "Si", "Si", "Si", "C", "C", "C", "C", "C", "C", "C", "C", "C", "Si", "Si", "Si", "Si", "Si", "Si", "Si", "Si", "Si", "C", "C", "C", "C", "C", "C", "C", "C", "C", "Si", "Si", "Si", "Si", "Si", "Si", "Si", "Si", "Si", "C", "C", "C", "C", "C", "C", "C", "C", "C", "Si", "Si", "Si", "Si", "Si", "Si", "Si", "Si", "Si", "C", "C", "C", "C", "C", "C", "C", "C", "C", "Si", "Si", "Si", "Si", "Si", "Si", "Si", "Si", "Si", "Pt", "Pt", "Pt", "Pt", "Pt", "Pt", "Pt", "Pt", "Pt", "Pt", "Pt", "Pt", "Pt", "Sn", "Sn", "Sn", "Sn", "Sn", "Pt", "Pt", "Pt", "Pt", "Pt", "Pt", "Pt", "Pt", "Pt", "Pt", "Pt", "Sn", "Pt", "Sn", "Pt", "Sn", "Pt", "Sn", "Pt", "Sn", "Pt", "Pt", "Pt", "Pt", "Pt", "Pt", "Pt", "Pt", "Pt", "Pt"], "cartesian_positions_angstrom": [[-1.328, 5.347, -15.375], [2.41, 4.159, -15.398], [-4.064, 10.097, -14.98], [-5.284, 6.236, -15.006], [-8.025, 10.977, -15.018], [-6.326, 8.804, -15.337], [1.008, 6.69, -15.375], [0.106, 2.86, -15.377], [-5.738, 12.262, -15.348], [-3.017, 7.55, -15.325], [0.176, 3.677, -13.13], [-2.881, 3.647, -13.129], [-6.109, 10.491, -12.778], [-4.742, 8.117, -12.783], [-2.873, 10.784, -12.688], [-1.905, 8.225, -12.7], [-4.601, 12.897, -12.704], [1.913, 2.264, -12.704], [-3.236, 5.857, -12.706], [-1.323, 2.03, -12.704], [-0.442, 5.839, -12.7], [-6.145, 10.639, -10.43], [-4.625, 8.005, -10.431], [-3.076, 10.655, -10.37], [1.585, 2.633, -10.418], [-3.08, 5.384, -10.421], [-9.203, 10.624, -10.394], [-1.553, 8.028, -10.392], [-1.517, 2.614, -10.407], [-0.031, 5.37, -10.405], [-3.056, 3.565, -9.826], [0.02, 3.561, -9.826], [-6.149, 8.881, -9.737], [-3.096, 8.886, -9.74], [-4.618, 11.522, -9.739], [-7.679, 11.527, -9.755], [-4.622, 6.233, -9.756], [3.099, 3.529, -9.733], [-1.546, 6.247, -9.734], [-3.064, 3.559, -7.906], [0.012, 3.558, -7.906], [-6.148, 8.881, -7.86], [-3.083, 8.882, -7.858], [-4.615, 11.535, -7.858], [-7.683, 11.538, -7.87], [-4.614, 6.224, -7.87], [3.088, 3.545, -7.861], [-1.537, 6.229, -7.861], [-1.528, 4.441, -7.264], [1.544, 4.447, -7.264], [0.009, 1.785, -7.252], [0.013, 7.106, -7.253], [-7.691, 9.765, -7.234], [-1.54, 9.766, -7.235], [-4.615, 9.766, -7.222], [-6.149, 12.428, -7.232], [-3.077, 7.107, -7.232], [0.004, 1.782, -5.357], [-7.69, 9.767, -5.347], [-6.151, 12.43, -5.347], [-6.151, 7.102, -5.348], [-4.614, 9.767, -5.341], [0.007, 7.104, -5.358], [-3.075, 7.104, -5.347], [1.54, 4.444, -5.363], [-1.533, 4.439, -5.363], [1.537, 0.89, -4.715], [-6.152, 8.878, -4.712], [-4.614, 11.544, -4.711], [-4.612, 6.214, -4.715], [-3.075, 8.878, -4.711], [-3.071, 3.553, -4.722], [-1.533, 6.215, -4.722], [3.077, 3.556, -4.722], [0.004, 3.555, -4.722], [1.538, 0.888, -2.832], [-6.152, 8.879, -2.832], [-4.614, 11.543, -2.832], [-4.614, 6.215, -2.832], [-3.076, 8.879, -2.832], [-3.076, 3.552, -2.832], [-1.538, 6.215, -2.832], [3.076, 3.552, -2.832], [0.0, 3.552, -2.832], [-6.152, 10.655, -2.209], [-4.614, 7.991, -2.209], [-3.076, 10.655, -2.209], [-3.076, 5.327, -2.209], [-1.538, 7.991, -2.209], [-1.538, 2.664, -2.209], [0.0, 5.327, -2.209], [0.0, 0.0, -2.209], [1.538, 2.664, -2.209], [-6.152, 10.655, -0.315], [-4.614, 7.991, -0.315], [-3.076, 10.655, -0.315], [-3.076, 5.327, -0.315], [-1.538, 7.991, -0.315], [-1.538, 2.664, -0.315], [0.0, 5.327, -0.315], [0.0, 0.0, -0.315], [1.538, 2.664, -0.315], [1.538, 0.888, 0.315], [-6.152, 8.879, 0.315], [-4.614, 11.543, 0.315], [-4.614, 6.215, 0.315], [-3.076, 8.879, 0.315], [-3.076, 3.552, 0.315], [-1.538, 6.215, 0.315], [3.076, 3.552, 0.315], [0.0, 3.552, 0.315], [1.538, 0.888, 2.203], [-6.152, 8.879, 2.203], [-4.614, 11.543, 2.203], [-4.614, 6.215, 2.203], [-3.076, 8.879, 2.203], [-3.076, 3.552, 2.203], [-1.538, 6.215, 2.203], [3.076, 3.552, 2.203], [0.0, 3.552, 2.203], [0.0, 1.776, 2.826], [-7.69, 9.767, 2.826], [-6.152, 12.431, 2.826], [-6.152, 7.103, 2.826], [-4.614, 9.767, 2.826], [0.0, 7.103, 2.826], [-3.076, 7.103, 2.826], [1.538, 4.44, 2.826], [-1.538, 4.44, 2.826], [0.004, 1.771, 4.715], [-7.684, 9.768, 4.72], [-6.153, 12.431, 4.718], [-6.154, 7.106, 4.72], [-4.612, 9.762, 4.721], [0.001, 7.1, 4.716], [-3.07, 7.108, 4.719], [1.547, 4.444, 4.713], [-1.541, 4.445, 4.714], [1.542, 0.884, 5.368], [-6.149, 8.878, 5.37], [-4.612, 11.542, 5.336], [-4.611, 6.215, 5.332], [-3.075, 8.881, 5.372], [-3.074, 3.555, 5.36], [-1.537, 6.219, 5.366], [3.081, 3.55, 5.357], [0.004, 3.556, 5.314], [0.002, 3.555, 7.171], [-4.606, 6.212, 7.197], [-4.609, 11.543, 7.205], [-7.684, 11.538, 7.266], [3.082, 3.55, 7.248], [-6.146, 8.876, 7.267], [-1.534, 6.222, 7.262], [1.541, 6.217, 7.253], [-3.072, 8.882, 7.27], [1.529, 2.674, 7.831], [-1.523, 2.668, 7.826], [-4.609, 7.974, 7.868], [-9.225, 10.644, 7.875], [-1.525, 8.004, 7.873], [-3.079, 10.664, 7.879], [0.002, 5.32, 7.85], [-6.133, 10.653, 7.88], [-3.073, 5.331, 7.872], [1.222, 2.854, 9.67], [-1.197, 2.856, 9.663], [-4.604, 7.624, 9.722], [-4.635, 12.982, 9.74], [-1.232, 8.171, 9.732], [-5.838, 10.805, 9.742], [-0.009, 4.948, 9.697], [-3.377, 10.856, 9.736], [-3.352, 5.493, 9.732], [2.707, 1.92, 11.132], [1.852, 4.628, 11.119], [0.001, 6.723, 11.144], [-1.839, 9.958, 11.236], [-4.557, 9.378, 11.209], [-0.037, 1.449, 11.211], [-2.75, 7.247, 11.22], [-7.385, 9.939, 11.254], [-1.831, 4.581, 11.267], [-4.518, 7.102, 13.446], [-3.48, 10.855, 13.495], [-1.558, 2.518, 13.552], [1.71, 1.246, 13.655], [4.136, 2.474, 13.453], [0.632, 3.851, 13.393], [-2.132, 8.359, 13.63], [-5.862, 9.608, 13.629], [-3.108, 4.789, 13.647], [-2.662, 6.59, 15.642], [-1.321, 4.203, 15.772], [0.966, 5.518, 15.476], [2.394, 3.185, 15.53], [-5.418, 11.425, 15.595], [-3.973, 9.014, 15.632], [-6.296, 7.72, 15.699], [-0.354, 7.938, 15.636], [0.071, 1.851, 15.814], [-7.751, 10.089, 15.785], [-0.626, 6.152, 17.778], [-3.004, 4.803, 17.809], [-1.952, 2.201, 17.885], [0.426, 3.608, 17.845], [-3.663, 10.818, 17.81], [-5.942, 9.55, 17.809], [-4.485, 7.203, 17.822], [-2.138, 8.483, 17.813], [2.148, 1.45, 17.805], [4.392, 2.718, 17.842], [-2.596, 6.625, 19.841], [-1.272, 4.213, 19.853], [1.038, 5.534, 20.146], [2.407, 3.168, 20.182], [-5.398, 11.505, 20.043], [-3.981, 9.066, 19.974], [-6.278, 7.71, 19.917], [-0.256, 7.93, 19.999], [0.118, 1.824, 19.884], [-7.688, 10.117, 19.838]]}}, {"contact_face": "(111)", "contact_strains_percent": [-6.4, -6.4], "area_angstrom2": 24.6, "formula": "C24Pt18Si29Sn4", "electron_barrier_eV": 0.95, "hole_barrier_eV": 2.19, "interface_energy_J_per_m2": -0.95, "rough_electron_barrier_at_the_opposite_face_eV": 1.93, "k_mesh": [6, 6, 1], "largest_force_eV_per_angstrom": 0.103, "relaxation_settled": true, "thickest_mixed_layer_angstrom": 1.9, "contact_atoms": 22, "contact_atoms_over_3.6_angstrom_from_the_semiconductors": 9, "structure_from_the_learned_potential": {"lattice_angstrom": [[4.614, 2.664, 0.0], [-4.614, 2.664, 0.0], [0.165, -0.927, 37.992]], "species": ["Sn", "Pt", "Pt", "Pt", "Si", "Pt", "Pt", "Pt", "Si", "Si", "Si", "C", "C", "C", "Si", "Si", "Si", "C", "C", "C", "Si", "Si", "Si", "C", "C", "C", "Si", "Si", "Si", "C", "C", "C", "Si", "Si", "Si", "C", "C", "C", "Si", "Si", "Si", "C", "C", "C", "Si", "Si", "Si", "C", "C", "C", "Si", "Si", "Si", "C", "C", "C", "Si", "Si", "Si", "Pt", "Pt", "Pt", "Si", "Pt", "Pt", "Sn", "Pt", "Pt", "Pt", "Pt", "Sn", "Pt", "Pt", "Pt", "Sn"], "cartesian_positions_angstrom": [[3.105, 1.789, -15.982], [-1.473, 1.647, -15.226], [0.678, 3.186, -15.309], [0.924, 0.549, -15.279], [-3.086, 1.791, -13.324], [-1.115, 2.928, -12.694], [-0.437, 0.262, -12.697], [1.528, 2.181, -12.712], [4.592, 2.675, -10.411], [-1.516, 2.687, -10.409], [1.545, 2.64, -10.418], [-1.552, 0.902, -9.766], [-3.077, 3.536, -9.763], [0.021, 3.562, -9.763], [-1.542, 0.894, -7.876], [-3.077, 3.549, -7.875], [0.007, 3.557, -7.875], [-1.538, 4.442, -7.255], [-0.001, 1.778, -7.253], [-3.075, 1.778, -7.241], [-0.001, 1.778, -5.357], [1.538, 4.442, -5.351], [-1.538, 4.442, -5.358], [1.537, 0.891, -4.72], [-1.538, 0.889, -4.72], [-0.002, 3.553, -4.72], [1.538, 0.888, -2.832], [-1.538, 0.888, -2.832], [0.0, 3.552, -2.832], [-1.538, 2.664, -2.209], [0.0, 0.0, -2.209], [1.538, 2.664, -2.209], [-1.538, 2.664, -0.315], [0.0, 0.0, -0.315], [1.538, 2.664, -0.315], [1.538, 0.888, 0.315], [-1.538, 0.888, 0.315], [0.0, 3.552, 0.315], [1.538, 0.888, 2.203], [-1.538, 0.888, 2.203], [0.0, 3.552, 2.203], [0.0, 1.776, 2.826], [1.538, 4.44, 2.826], [-1.538, 4.44, 2.826], [-0.004, 1.779, 4.716], [1.538, 4.435, 4.716], [-1.533, 4.442, 4.716], [1.539, 0.889, 5.328], [-1.538, 0.888, 5.37], [0.0, 3.551, 5.371], [1.539, 0.887, 7.19], [-0.002, 3.546, 7.264], [-1.541, 0.885, 7.263], [0.012, 0.004, 7.858], [-1.552, 2.666, 7.873], [1.535, 2.648, 7.875], [0.336, 0.185, 9.7], [-1.859, 2.834, 9.733], [1.536, 2.319, 9.736], [-0.33, 1.961, 11.205], [3.426, 1.998, 11.169], [1.539, 4.041, 11.307], [0.272, 5.259, 13.102], [-2.005, 3.11, 13.257], [0.58, 2.199, 13.833], [2.432, 3.788, 14.973], [-0.494, 4.303, 15.131], [0.763, -1.097, 17.627], [3.272, -0.126, 17.163], [-1.746, -0.111, 17.487], [0.828, 1.276, 16.459], [1.934, 0.846, 19.503], [-0.469, -0.255, 19.984], [-0.251, 2.358, 19.686], [-2.709, 0.987, 20.334]]}, "structure_relaxed_in_r2scan": {"lattice_angstrom": [[4.614, 2.664, 0.0], [-4.614, 2.664, 0.0], [0.093, -0.848, 38.094]], "species": ["Sn", "Pt", "Pt", "Pt", "Si", "Pt", "Pt", "Pt", "Si", "Si", "Si", "C", "C", "C", "Si", "Si", "Si", "C", "C", "C", "Si", "Si", "Si", "C", "C", "C", "Si", "Si", "Si", "C", "C", "C", "Si", "Si", "Si", "C", "C", "C", "Si", "Si", "Si", "C", "C", "C", "Si", "Si", "Si", "C", "C", "C", "Si", "Si", "Si", "C", "C", "C", "Si", "Si", "Si", "Pt", "Pt", "Pt", "Si", "Pt", "Pt", "Sn", "Pt", "Pt", "Pt", "Pt", "Sn", "Pt", "Pt", "Pt", "Sn"], "cartesian_positions_angstrom": [[3.086, 1.808, -16.058], [-1.485, 1.644, -15.23], [0.65, 3.204, -15.301], [0.924, 0.566, -15.274], [-3.083, 1.794, -13.321], [-1.123, 2.929, -12.682], [-0.43, 0.254, -12.687], [1.53, 2.194, -12.7], [4.591, 2.672, -10.404], [-1.521, 2.685, -10.401], [1.543, 2.641, -10.412], [-1.553, 0.902, -9.763], [-3.08, 3.535, -9.759], [0.02, 3.56, -9.759], [-1.544, 0.894, -7.873], [-3.078, 3.545, -7.872], [0.008, 3.555, -7.872], [-1.538, 4.44, -7.251], [-0.0, 1.777, -7.247], [-3.075, 1.777, -7.231], [-0.0, 1.776, -5.354], [1.538, 4.44, -5.348], [-1.538, 4.44, -5.356], [1.538, 0.889, -4.716], [-1.537, 0.888, -4.716], [-0.001, 3.552, -4.716], [1.538, 0.888, -2.832], [-1.538, 0.888, -2.832], [0.0, 3.552, -2.832], [-1.538, 2.664, -2.209], [0.0, 0.0, -2.209], [1.538, 2.664, -2.209], [-1.538, 2.664, -0.315], [0.0, 0.0, -0.315], [1.538, 2.664, -0.315], [1.538, 0.888, 0.315], [-1.538, 0.888, 0.315], [0.0, 3.552, 0.315], [1.538, 0.888, 2.203], [-1.538, 0.888, 2.203], [0.0, 3.552, 2.203], [0.0, 1.776, 2.826], [1.538, 4.44, 2.826], [-1.538, 4.44, 2.826], [-0.005, 1.778, 4.717], [1.539, 4.434, 4.717], [-1.532, 4.442, 4.717], [1.539, 0.889, 5.325], [-1.538, 0.888, 5.368], [0.002, 3.551, 5.367], [1.54, 0.888, 7.186], [0.002, 3.549, 7.263], [-1.538, 0.886, 7.265], [0.015, 0.005, 7.86], [-1.548, 2.669, 7.862], [1.538, 2.647, 7.871], [0.342, 0.188, 9.704], [-1.852, 2.848, 9.717], [1.54, 2.318, 9.732], [-0.325, 1.982, 11.188], [3.433, 2.006, 11.191], [1.558, 4.054, 11.284], [0.313, 5.206, 13.116], [-1.971, 3.047, 13.258], [0.6, 2.127, 13.796], [2.429, 3.739, 15.008], [-0.415, 4.243, 15.12], [0.776, -1.172, 17.657], [3.257, -0.151, 17.188], [-1.698, -0.139, 17.4], [0.816, 1.233, 16.48], [1.877, 0.887, 19.439], [-0.562, -0.181, 19.952], [-0.278, 2.42, 19.734], [-2.779, 1.078, 20.452]]}}, {"contact_face": "(110)", "contact_strains_percent": [1.9, -6.4], "area_angstrom2": 65.5, "formula": "C64Pt43Si73Sn14", "electron_barrier_eV": 0.78, "hole_barrier_eV": 2.35, "interface_energy_J_per_m2": 0.6, "rough_electron_barrier_at_the_opposite_face_eV": 1.74, "k_mesh": [6, 2, 1], "largest_force_eV_per_angstrom": 0.068, "relaxation_settled": true, "thickest_mixed_layer_angstrom": 0.8, "contact_atoms": 57, "contact_atoms_over_3.6_angstrom_from_the_semiconductors": 37, "structure_from_the_learned_potential": {"lattice_angstrom": [[4.614, 2.664, 0.0], [-6.152, 10.655, 0.0], [3.765, -1.111, 37.213]], "species": ["Sn", "Pt", "Sn", "Sn", "Pt", "Pt", "Sn", "Sn", "Si", "Pt", "Pt", "Pt", "Pt", "Pt", "Pt", "Pt", "Si", "Si", "Si", "Si", "Si", "Si", "Si", "Si", "C", "C", "C", "C", "C", "C", "C", "C", "Si", "Si", "Si", "Si", "Si", "Si", "Si", "Si", "C", "C", "C", "C", "C", "C", "C", "C", "Si", "Si", "Si", "Si", "Si", "Si", "Si", "Si", "C", "C", "C", "C", "C", "C", "C", "C", "Si", "Si", "Si", "Si", "Si", "Si", "Si", "Si", "C", "C", "C", "C", "C", "C", "C", "C", "Si", "Si", "Si", "Si", "Si", "Si", "Si", "Si", "C", "C", "C", "C", "C", "C", "C", "C", "Si", "Si", "Si", "Si", "Si", "Si", "Si", "Si", "C", "C", "C", "C", "C", "C", "C", "C", "Si", "Si", "Si", "Si", "Si", "Si", "Si", "Si", "C", "C", "C", "C", "C", "C", "C", "C", "Si", "Si", "Si", "Si", "Si", "Si", "Si", "Si", "C", "C", "C", "C", "C", "C", "C", "C", "Si", "Si", "Si", "Si", "Si", "Si", "Si", "Si", "Pt", "Pt", "Pt", "Pt", "Pt", "Pt", "Pt", "Pt", "Sn", "Pt", "Sn", "Pt", "Pt", "Sn", "Pt", "Pt", "Pt", "Pt", "Pt", "Sn", "Pt", "Sn", "Pt", "Sn", "Pt", "Pt", "Pt", "Pt", "Pt", "Pt", "Pt", "Sn", "Pt", "Sn", "Pt", "Sn", "Pt", "Pt", "Pt", "Pt", "Pt", "Pt"], "cartesian_positions_angstrom": [[0.933, 1.307, -15.464], [-1.02, 9.812, -15.281], [-1.09, 5.048, -15.261], [-3.346, 8.603, -15.188], [3.184, 2.612, -15.245], [1.188, 6.36, -15.192], [0.138, 8.214, -13.479], [2.857, 4.686, -13.574], [-2.992, 12.128, -13.135], [-5.767, 10.785, -12.829], [-0.154, 10.826, -12.768], [1.192, 2.756, -12.78], [-2.695, 9.925, -12.701], [0.13, 5.435, -12.683], [-2.112, 7.178, -12.553], [-2.255, 4.326, -12.404], [-6.112, 10.674, -10.498], [-4.613, 8.006, -10.452], [1.51, 2.686, -10.462], [-3.037, 10.607, -10.433], [-0.004, 5.332, -10.37], [-1.58, 7.938, -10.384], [-1.579, 2.798, -10.391], [-3.017, 5.287, -10.334], [3.077, 3.608, -9.899], [-0.0, 8.856, -9.854], [-4.576, 11.551, -9.822], [-1.536, 11.562, -9.794], [-0.003, 3.562, -9.738], [-3.081, 8.857, -9.731], [-1.528, 6.2, -9.675], [1.505, 6.213, -9.641], [3.078, 3.568, -7.937], [-4.603, 11.546, -7.916], [-0.003, 8.877, -7.902], [-1.535, 11.556, -7.904], [-3.078, 8.876, -7.86], [0.0, 3.551, -7.856], [-1.536, 6.214, -7.815], [1.532, 6.215, -7.793], [3.077, 1.793, -7.29], [0.003, 1.768, -7.277], [-1.533, 9.774, -7.27], [-4.613, 9.776, -7.264], [-3.089, 7.099, -7.242], [1.545, 4.427, -7.241], [-0.006, 7.118, -7.218], [-1.532, 4.434, -7.211], [-3.075, 12.438, -5.377], [0.001, 1.77, -5.369], [-1.536, 9.773, -5.365], [-4.615, 9.774, -5.365], [-0.003, 7.115, -5.334], [-3.084, 7.105, -5.348], [1.545, 4.43, -5.347], [-1.532, 4.438, -5.331], [-1.54, 11.548, -4.731], [1.541, 0.893, -4.73], [-0.005, 8.887, -4.711], [-3.076, 8.884, -4.726], [1.537, 6.212, -4.714], [-1.541, 6.219, -4.712], [3.082, 3.549, -4.721], [0.005, 3.544, -4.718], [-1.538, 11.543, -2.832], [1.538, 0.888, -2.832], [0.0, 8.879, -2.832], [-3.076, 8.879, -2.832], [1.538, 6.215, -2.832], [-1.538, 6.215, -2.832], [3.076, 3.552, -2.832], [0.0, 3.552, -2.832], [0.0, 10.655, -2.209], [-3.076, 10.655, -2.209], [-3.076, 5.327, -2.209], [-1.538, 7.991, -2.209], [-1.538, 2.664, -2.209], [0.0, 5.327, -2.209], [0.0, 0.0, -2.209], [1.538, 2.664, -2.209], [0.0, 10.655, -0.315], [-3.076, 10.655, -0.315], [-3.076, 5.327, -0.315], [-1.538, 7.991, -0.315], [-1.538, 2.664, -0.315], [0.0, 5.327, -0.315], [0.0, 0.0, -0.315], [1.538, 2.664, -0.315], [-1.538, 11.543, 0.315], [1.538, 0.888, 0.315], [0.0, 8.879, 0.315], [-3.076, 8.879, 0.315], [1.538, 6.215, 0.315], [-1.538, 6.215, 0.315], [3.076, 3.552, 0.315], [0.0, 3.552, 0.315], [-1.538, 11.543, 2.203], [1.538, 0.888, 2.203], [0.0, 8.879, 2.203], [-3.076, 8.879, 2.203], [1.538, 6.215, 2.203], [-1.538, 6.215, 2.203], [3.076, 3.552, 2.203], [0.0, 3.552, 2.203], [-3.076, 12.431, 2.826], [0.0, 1.776, 2.826], [-1.538, 9.767, 2.826], [-4.614, 9.767, 2.826], [0.0, 7.103, 2.826], [-3.076, 7.103, 2.826], [1.538, 4.44, 2.826], [-1.538, 4.44, 2.826], [-3.078, 12.43, 4.703], [0.003, 1.782, 4.712], [-1.536, 9.76, 4.717], [-4.612, 9.766, 4.716], [0.003, 7.102, 4.718], [-3.076, 7.099, 4.716], [1.531, 4.447, 4.713], [-1.54, 4.436, 4.719], [-1.542, 11.538, 5.346], [1.541, 0.888, 5.36], [0.003, 8.875, 5.372], [-3.074, 8.874, 5.365], [1.535, 6.22, 5.378], [-1.536, 6.213, 5.345], [3.072, 3.554, 5.313], [-0.0, 3.556, 5.372], [3.066, 3.554, 7.166], [-1.531, 6.211, 7.214], [-1.552, 11.541, 7.215], [-3.067, 8.864, 7.246], [0.006, 8.863, 7.26], [1.532, 0.89, 7.244], [0.001, 3.558, 7.264], [1.539, 6.221, 7.273], [4.594, 2.66, 7.81], [-0.013, 10.653, 7.859], [-1.537, 2.651, 7.85], [1.548, 2.668, 7.856], [-1.531, 7.976, 7.884], [-3.078, 10.641, 7.881], [-3.058, 5.339, 7.905], [-0.0, 5.337, 7.904], [4.338, 2.821, 9.651], [-0.176, 10.72, 9.69], [3.08, 4.946, 9.688], [1.828, 2.858, 9.717], [-1.482, 7.664, 9.754], [-3.062, 10.543, 9.743], [-2.737, 5.532, 9.773], [-0.244, 5.532, 9.778], [-4.828, 9.884, 11.066], [-1.489, 9.524, 11.143], [0.3, 1.88, 11.145], [-1.445, 4.046, 11.183], [0.36, 7.333, 11.267], [1.306, 4.637, 11.258], [-3.294, 7.421, 11.311], [-3.022, 12.252, 11.26], [-2.46, 5.624, 13.185], [3.196, 3.55, 13.267], [-3.469, 9.756, 13.481], [-1.468, 11.628, 13.418], [-1.349, 8.081, 13.536], [0.563, 2.828, 13.599], [0.176, 5.522, 13.608], [-1.874, 3.452, 14.598], [-4.068, 7.25, 14.525], [-3.705, 12.069, 14.956], [-3.851, 9.629, 16.215], [-1.498, 10.883, 16.076], [0.299, 2.492, 16.296], [2.601, 3.866, 16.059], [-1.796, 6.038, 15.821], [0.465, 7.376, 15.889], [-1.598, 8.435, 17.393], [-3.9, 7.086, 17.448], [-3.938, 11.926, 17.863], [-6.251, 10.58, 17.408], [0.471, 5.05, 17.338], [-1.853, 3.724, 17.52], [-1.554, 10.892, 18.945], [-3.799, 9.471, 19.006], [2.534, 3.878, 19.035], [0.221, 2.636, 19.112], [0.501, 7.326, 18.967], [-1.769, 6.042, 18.932], [-3.933, 7.1, 20.367], [-1.634, 8.451, 20.497], [-5.804, 10.826, 20.293], [-3.506, 12.173, 20.745], [-1.811, 3.725, 20.422], [0.507, 5.103, 20.734]]}, "structure_relaxed_in_r2scan": {"lattice_angstrom": [[4.614, 2.664, 0.0], [-6.152, 10.655, 0.0], [3.711, -1.103, 37.305]], "species": ["Sn", "Pt", "Sn", "Sn", "Pt", "Pt", "Sn", "Sn", "Si", "Pt", "Pt", "Pt", "Pt", "Pt", "Pt", "Pt", "Si", "Si", "Si", "Si", "Si", "Si", "Si", "Si", "C", "C", "C", "C", "C", "C", "C", "C", "Si", "Si", "Si", "Si", "Si", "Si", "Si", "Si", "C", "C", "C", "C", "C", "C", "C", "C", "Si", "Si", "Si", "Si", "Si", "Si", "Si", "Si", "C", "C", "C", "C", "C", "C", "C", "C", "Si", "Si", "Si", "Si", "Si", "Si", "Si", "Si", "C", "C", "C", "C", "C", "C", "C", "C", "Si", "Si", "Si", "Si", "Si", "Si", "Si", "Si", "C", "C", "C", "C", "C", "C", "C", "C", "Si", "Si", "Si", "Si", "Si", "Si", "Si", "Si", "C", "C", "C", "C", "C", "C", "C", "C", "Si", "Si", "Si", "Si", "Si", "Si", "Si", "Si", "C", "C", "C", "C", "C", "C", "C", "C", "Si", "Si", "Si", "Si", "Si", "Si", "Si", "Si", "C", "C", "C", "C", "C", "C", "C", "C", "Si", "Si", "Si", "Si", "Si", "Si", "Si", "Si", "Pt", "Pt", "Pt", "Pt", "Pt", "Pt", "Pt", "Pt", "Sn", "Pt", "Sn", "Pt", "Pt", "Sn", "Pt", "Pt", "Pt", "Pt", "Pt", "Sn", "Pt", "Sn", "Pt", "Sn", "Pt", "Pt", "Pt", "Pt", "Pt", "Pt", "Pt", "Sn", "Pt", "Sn", "Pt", "Sn", "Pt", "Pt", "Pt", "Pt", "Pt", "Pt"], "cartesian_positions_angstrom": [[0.921, 1.318, -15.474], [-0.952, 9.791, -15.34], [-0.968, 4.987, -15.306], [-3.3, 8.588, -15.244], [3.165, 2.665, -15.286], [1.291, 6.363, -15.198], [0.163, 8.216, -13.476], [2.783, 4.664, -13.559], [-3.115, 12.161, -13.163], [-5.85, 10.756, -12.82], [-0.099, 10.861, -12.773], [1.102, 2.748, -12.75], [-2.656, 9.991, -12.687], [0.088, 5.423, -12.713], [-2.106, 7.24, -12.56], [-2.301, 4.3, -12.392], [-6.122, 10.667, -10.487], [-4.612, 8.003, -10.45], [1.502, 2.681, -10.446], [-3.036, 10.609, -10.422], [-0.01, 5.332, -10.375], [-1.574, 7.94, -10.384], [-1.593, 2.794, -10.383], [-3.017, 5.267, -10.341], [3.071, 3.602, -9.889], [0.002, 8.855, -9.853], [-4.581, 11.545, -9.819], [-1.534, 11.559, -9.785], [-0.01, 3.562, -9.737], [-3.08, 8.858, -9.73], [-1.532, 6.202, -9.681], [1.491, 6.203, -9.624], [3.075, 3.568, -7.933], [-4.602, 11.544, -7.914], [-0.002, 8.872, -7.903], [-1.534, 11.553, -7.9], [-3.078, 8.874, -7.861], [-0.002, 3.55, -7.858], [-1.538, 6.212, -7.821], [1.524, 6.21, -7.789], [3.078, 1.79, -7.28], [0.003, 1.767, -7.271], [-1.533, 9.771, -7.263], [-4.613, 9.775, -7.256], [-3.088, 7.098, -7.236], [1.543, 4.424, -7.229], [-0.01, 7.116, -7.208], [-1.535, 4.434, -7.206], [-3.075, 12.436, -5.373], [0.001, 1.769, -5.367], [-1.535, 9.77, -5.363], [-4.614, 9.772, -5.363], [-0.005, 7.113, -5.332], [-3.084, 7.103, -5.347], [1.544, 4.428, -5.344], [-1.533, 4.438, -5.331], [-1.539, 11.546, -4.727], [1.541, 0.891, -4.726], [-0.004, 8.885, -4.708], [-3.076, 8.883, -4.723], [1.536, 6.212, -4.711], [-1.542, 6.217, -4.708], [3.082, 3.549, -4.718], [0.004, 3.544, -4.714], [-1.538, 11.543, -2.832], [1.538, 0.888, -2.832], [0.0, 8.879, -2.832], [-3.076, 8.879, -2.832], [1.538, 6.215, -2.832], [-1.538, 6.215, -2.832], [3.076, 3.552, -2.832], [0.0, 3.552, -2.832], [0.0, 10.655, -2.209], [-3.076, 10.655, -2.209], [-3.076, 5.327, -2.209], [-1.538, 7.991, -2.209], [-1.538, 2.664, -2.209], [0.0, 5.327, -2.209], [0.0, 0.0, -2.209], [1.538, 2.664, -2.209], [0.0, 10.655, -0.315], [-3.076, 10.655, -0.315], [-3.076, 5.327, -0.315], [-1.538, 7.991, -0.315], [-1.538, 2.664, -0.315], [0.0, 5.327, -0.315], [0.0, 0.0, -0.315], [1.538, 2.664, -0.315], [-1.538, 11.543, 0.315], [1.538, 0.888, 0.315], [0.0, 8.879, 0.315], [-3.076, 8.879, 0.315], [1.538, 6.215, 0.315], [-1.538, 6.215, 0.315], [3.076, 3.552, 0.315], [0.0, 3.552, 0.315], [-1.538, 11.543, 2.203], [1.538, 0.888, 2.203], [0.0, 8.879, 2.203], [-3.076, 8.879, 2.203], [1.538, 6.215, 2.203], [-1.538, 6.215, 2.203], [3.076, 3.552, 2.203], [0.0, 3.552, 2.203], [-3.076, 12.431, 2.826], [0.0, 1.776, 2.826], [-1.538, 9.767, 2.826], [-4.614, 9.767, 2.826], [0.0, 7.103, 2.826], [-3.076, 7.103, 2.826], [1.538, 4.44, 2.826], [-1.538, 4.44, 2.826], [-3.079, 12.429, 4.704], [0.002, 1.781, 4.714], [-1.538, 9.758, 4.719], [-4.613, 9.765, 4.718], [-0.0, 7.1, 4.722], [-3.08, 7.097, 4.721], [1.528, 4.445, 4.717], [-1.543, 4.432, 4.723], [-1.543, 11.537, 5.34], [1.541, 0.888, 5.353], [-0.001, 8.872, 5.372], [-3.078, 8.872, 5.363], [1.53, 6.217, 5.378], [-1.54, 6.21, 5.346], [3.072, 3.552, 5.313], [-0.003, 3.555, 5.368], [3.063, 3.555, 7.172], [-1.538, 6.206, 7.222], [-1.551, 11.544, 7.211], [-3.071, 8.863, 7.25], [-0.003, 8.858, 7.269], [1.529, 0.889, 7.239], [-0.007, 3.555, 7.267], [1.529, 6.218, 7.284], [4.595, 2.663, 7.802], [-0.018, 10.651, 7.857], [-1.546, 2.65, 7.846], [1.542, 2.665, 7.846], [-1.542, 7.97, 7.885], [-3.078, 10.645, 7.868], [-3.067, 5.337, 7.906], [-0.011, 5.329, 7.909], [4.36, 2.833, 9.642], [-0.204, 10.724, 9.692], [3.07, 4.925, 9.685], [1.813, 2.858, 9.705], [-1.518, 7.649, 9.76], [-3.05, 10.561, 9.735], [-2.761, 5.525, 9.788], [-0.271, 5.495, 9.792], [-4.807, 9.896, 11.064], [-1.512, 9.512, 11.144], [0.29, 1.879, 11.149], [-1.482, 4.016, 11.2], [0.318, 7.303, 11.238], [1.296, 4.612, 11.268], [-3.329, 7.436, 11.315], [-3.02, 12.285, 11.222], [-2.389, 5.674, 13.124], [3.259, 3.512, 13.268], [-3.478, 9.878, 13.5], [-1.471, 11.711, 13.412], [-1.306, 8.137, 13.531], [0.669, 2.724, 13.62], [0.242, 5.474, 13.65], [-1.772, 3.442, 14.444], [-4.016, 7.359, 14.402], [-3.627, 12.106, 15.087], [-3.791, 9.624, 16.267], [-1.397, 10.821, 16.05], [0.305, 2.538, 16.339], [2.571, 3.98, 16.045], [-1.843, 6.01, 15.795], [0.437, 7.381, 15.714], [-1.454, 8.4, 17.364], [-3.79, 7.094, 17.488], [-3.968, 11.917, 17.887], [-6.291, 10.556, 17.344], [0.444, 5.162, 17.342], [-1.872, 3.794, 17.502], [-1.538, 10.871, 18.923], [-3.783, 9.445, 19.028], [2.547, 3.909, 18.99], [0.197, 2.723, 19.12], [0.553, 7.384, 19.048], [-1.719, 6.042, 19.027], [-3.993, 7.121, 20.503], [-1.687, 8.458, 20.517], [-5.763, 10.89, 20.188], [-3.447, 12.225, 20.669], [-1.85, 3.634, 20.578], [0.464, 5.051, 20.709]]}}], "notes_on_the_results": {"notes": ["in 1 of its 3 cells the two crystals have mixed, so the interface isn't abrupt: the barrier there is that of the mixed layer found, and not of the contact's own crystal and face, and the interface energy includes the heat of that reaction, as far as this thin cell and short search let it go", "the search could add or remove atoms at the chemical potentials given, as if from a reservoir, and the interface energy includes what that gained; had the two crystals been their only source, with pure elements left over, the same cells would give 0.68 J/m², or less if those elements reacted in turn"]}, "run_times": ["structure search with the learned potential PET-MAD, 3 runs (75 to 222 atoms): 459 to 1,323 s each on 16 vCPUs (AMD EPYC).", "r²SCAN relaxation in our DFT code, 3 runs (75 to 222 atoms): 148 to 755 s each on 16 vCPUs (AMD EPYC).", "r²SCAN single point in our DFT code (222 atoms): 1,971 s on 16 vCPUs (AMD EPYC).", "r²SCAN single point in our DFT code, 2 runs (75 to 194 atoms): 56 to 171 s each on 16 vCPUs (AMD EPYC)."]}